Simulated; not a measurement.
{"formula": "CsAs4F13", "space_group": "I-4", "property": "electronic permittivity and Born charges", "method": {"name": "HSE06 perturbation theory, with the ions held, on the structure from r²SCAN", "program": "dft", "known_error": "In our tests of HSE06 on 19 crystals without moments, the electronic permittivity was typically 2% from the measured one, and at worst 35% too low."}, "notes": ["The indices and the reflectance, at normal incidence, hold well below the gap and above the vibrations, and the polarisability is by Clausius and Mossotti's relation. A single permittivity is a mean over directions, and the single index and the reflectance follow from the mean electronic permittivity. The principal indices are listed lowest first, and the birefringence is their spread.", "Tensors have x along a and y in the plane of a and b, and a Born tensor is that of the atom at its site's listed position, with a row for each direction of the field. An element's sites are numbered in the structure's order.", "The structure's stability wasn't tested in HSE06.", "The remaining notes are on the crystal's structure and ground state.", "The gap of a halide in r²SCAN is typically 25 to 35% too narrow, by our tests."], "structure": {"cell": {"a": 9.503, "c": 6.759}, "sites": [["Cs", "2a", 0, 0, 0], ["As", "8g", 0.0137, 0.3055, 0.4844], ["F", "2c", 0, 0.5, 0.25], ["F", "8g", 0.0764, 0.1658, 0.6367], ["F", "8g", 0.0835, 0.6463, 0.9237], ["F", "8g", 0.1141, 0.2409, 0.2885]], "relaxed_in": "r²SCAN", "starting_structure": "a measured one from the Crystallography Open Database"}, "values": {"electronic_permittivity": 2.22, "refractive_index": 1.49, "principal_refractive_indices": [1.483, 1.483, 1.503], "birefringence": 0.02, "reflectance_below_the_gap": 0.039, "electronic_polarisability_Å3_per_formula_unit": 21.1, "electronic_permittivity_tensor": [[2.2, 0, 0], [0, 2.2, 0], [0, 0, 2.26]], "born_charges_e": [{"site": "Cs", "mean": 1.41, "tensor": [[1.31, -0.08, 0], [0.08, 1.31, 0], [0, 0, 1.63]]}, {"site": "As", "mean": 2.94, "tensor": [[2.43, -0.06, 0.16], [-0.13, 3.45, -0.45], [0.24, -0.52, 2.93]]}, {"site": "F1", "mean": -1.55, "tensor": [[-1.39, 0.11, 0], [-0.11, -1.39, 0], [0, 0, -1.87]]}, {"site": "F2", "mean": -1.07, "tensor": [[-0.79, 0.36, -0.1], [0.65, -1.44, 0.65], [-0.36, 0.68, -0.99]]}, {"site": "F3", "mean": -0.94, "tensor": [[-1.02, 0.61, -0.28], [0.31, -1.08, 0.28], [-0.23, 0.44, -0.74]]}, {"site": "F4", "mean": -0.88, "tensor": [[-0.77, 0.2, 0.29], [0.3, -0.75, -0.25], [0.55, -0.27, -1.14]]}]}, "ground_state": {"method": "r²SCAN", "program": "dft", "energy_above_hull_meV_per_atom": 0, "magnetic_order": "none"}, "run_times": {"this_property": ["HSE06 single point (18 atoms, 3×3×3 k-mesh): 19 s on 16 vCPUs (AMD EPYC).", "HSE06 DFPT permittivity and Born charges with their ground state (18 atoms, 3×3×3 k-mesh, further k-points of its own for the field's response): 40 s on 32 vCPUs (AMD EPYC).", "Together these used 26 vCPU-minutes."]}}